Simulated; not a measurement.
{"formula": "La4MgZn3", "space_group": "Pmmm", "property": "magnetic ground state among collinear orders", "method": {"name": "r²SCAN", "program": "dft", "known_error": "On metals with no moment on V to Ni or in an f shell in our tests, it told rightly whether a magnet has a net moment or is an antiferromagnet in 4 of 7, gave moments to 7 of 18 that have no magnetic order, and made weak magnets' moments several times too large. Its competing phases and elements may have used any of our builds. Put on one zero, their energies agreed within 0.13 meV per atom in nine of ten, but about one magnetic run in fifty ended in another state."}, "values": {"magnetic_order": "none", "kind_of_order_is_decided_in_this_method": true, "net_moment_μB_per_formula_unit": 0.0}, "structure": {"cell": {"a": 3.807, "b": 5.379, "c": 10.752}, "sites": [["La", "1a", 0, 0, 0], ["La", "1c", 0, 0, 0.5], ["La", "2r", 0, 0.5, 0.262], ["Mg", "1f", 0.5, 0.5, 0], ["Zn", "1h", 0.5, 0.5, 0.5], ["Zn", "2s", 0.5, 0, 0.2423]], "relaxed_in": "r²SCAN", "starting_structure": "a calculated one from the Alexandria database"}, "ground_state": {"method": "r²SCAN", "program": "dft", "energy_above_hull_meV_per_atom": 16}, "notes_on_the_results": {"notes": ["Weak moments appear on a coarse mesh of k-points, but the finest leaves only a net 0.24 μB in its cell of 8 atoms, which counts as a trace."]}}